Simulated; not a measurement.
{"formula": "V3CrGa2C2", "space_group": "P3m1", "property": "orbital make-up of the electronic states", "method": {"name": "r²SCAN, with Löwdin's projections of the states", "program": "our DFT code", "known_error": "In our tests on 61 crystals, our DFT code and VASP agreed within 0.05 eV on a centre and 1 point on a share nine times in ten, but another choice of orbitals often changes a share by 10 to 60% of itself, and typically moves a centre by 0.1 eV, or by 0.3 for an early metal's d and 0.7 for a metal's p."}, "notes": ["Our DFT code projects the states on free atoms' orbitals, made orthogonal by Löwdin's method, and our own script averages over energy, so counts and shares are approximate.", "A shell's centre is the mean energy of the middle 80% of its filled states, over all its element's atoms, and its marks are the means around their 10% and 90% points. Its count includes its share of the bonds, so a formally empty shell has one too.", "Energies are from the Fermi level, and states are counted down to −17 eV. A shell may have gaps between its marks, so its centre is a mean and needn't be a level. Weight in a distant band can pull a mark far out, and the centre too.", "Densities of states are of both spins, and are converged to about 5%, except beside narrow peaks and in dips. Those at the Fermi level are averaged over about 0.1 eV, so beside a steep edge they take in its tail.", "The rest of the states lies in shells that aren't named, such as most elements' outer s, or in no orbital, as between the atoms. Most metals' empty p shells aren't projected on, so their neighbours' counts and shares take in part of that weight.", "The remaining notes are on the crystal's structure and ground state.", "r²SCAN puts the magnetic metals Cr, Fe and Co too low in energy beside many of their compounds, so one that has been made can seem unstable, most of all where that element is among its competing phases.", "r²SCAN can give a metal moments that are too large, or that the real one lacks, and can choose the wrong order."], "caution": "The crystal's structure or ground state is in some doubt; see the notes after the results.", "structure": {"cell": {"a": 2.91, "c": 12.779}, "sites": [["V", "1a", 0, 0, 0], ["V", "1a", 0, 0, 0.3288], ["V", "1b", "1/3", "2/3", 0.5013], ["Cr", "1b", "1/3", "2/3", 0.8296], ["Ga", "1a", 0, 0, 0.6664], ["Ga", "1b", "1/3", "2/3", 0.1642], ["C", "1c", "2/3", "1/3", 0.4152], ["C", "1c", "2/3", "1/3", 0.9133]], "relaxed_in": "r²SCAN", "starting_structure": "a calculated one from the Open Quantum Materials Database"}, "values": {"filled_shells": {"V 3d": {"electrons_per_atom": 3.9, "centre_eV": -2.67, "lower_mark_eV": -6.6, "upper_mark_eV": -0.4}, "Cr 3d": {"electrons_per_atom": 5.0, "centre_eV": -2.69, "lower_mark_eV": -6.4, "upper_mark_eV": -0.5}, "Ga 4s": {"electrons_per_atom": 1.1, "centre_eV": -6.64, "lower_mark_eV": -9.8, "upper_mark_eV": -3.1}, "Ga 4p": {"electrons_per_atom": 2.3, "centre_eV": -3.58, "lower_mark_eV": null, "upper_mark_eV": -1.4}, "C 2p": {"electrons_per_atom": 3.3, "centre_eV": -4.75, "lower_mark_eV": -6.3, "upper_mark_eV": -3.2}}, "states_at_the_fermi_level_per_eV_per_atom": 0.57, "mean_states_per_eV_per_atom_in_ranges_from_the_fermi_level": {"−1.5 to 0 eV": 0.48, "−0.3 to 0 eV": 0.56, "0 to 0.3 eV": 0.61, "0 to 1.5 eV": 0.79}, "shares_at_the_fermi_level_percent": {"V 3d": 65, "Cr 3d": 24, "Ga 4p": 5, "C 2p": 3, "the rest": 2}, "states_at_the_fermi_level_per_eV_per_atom_of_its_element": {"V 3d": 0.99, "Cr 3d": 1.08, "Ga 4s": 0.011, "Ga 4p": 0.12, "C 2p": 0.061}}, "ground_state": {"method": "r²SCAN", "program": "our DFT code", "energy_above_hull_meV_per_atom": 27, "magnetic_order": "antiferromagnetic"}, "notes_on_the_results": {"notes": ["Part of Ga 4p lies far down, among the s bands, which pull its lower mark down to −8.3 eV, so that isn't given as a value.", "Within 1.5 eV of the Fermi level the density of states, per eV and atom and averaged over about 0.1 eV, is highest (1.21) at the upper end of that range. Within 1.5 eV of the Fermi level it is lowest (0.38) at −0.90 eV.", "The remaining notes are on the crystal's structure and ground state.", "A non-collinear magnetic order, of which none was calculated, is likely to be lower.", "In its magnetic order, a distortion shifts atoms by up to 0.01 Å, which is averaged out in the structure that is given."]}, "run_times": {"this_property": ["Our DFT code, r²SCAN single point with density of states (32 atoms, 126 k-points, 936-point k-mesh for the density of states, spin-polarised): 21 min on 16 vCPUs (AMD EPYC)."]}}